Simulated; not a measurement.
{"formula": "MnCoZn", "space_group": "I4mm", "property": "Bader charges", "method": {"name": "r²SCAN, with Bader's analysis of the density", "program": "our DFT code", "known_error": "In our tests on over 100 crystals, our DFT code's and VASP's mean charges of an element differed by 0.01 e in the median, and by about 0.3 e at most, in perchlorates, where our DFT code's match a calculation with all the electrons."}, "notes": ["A Bader charge is not an oxidation state: in a salt it's usually smaller, and in an alloy it also counts how the atoms share the space.", "Our own script averages the atoms' charges, and gives any maximum of the density on a bond between two like atoms of a non-metal or metalloid to those atoms.", "Electrons between the atoms, as in an electride, count as an atom's unless the density has a maximum there.", "The remaining notes are on the crystal's structure and ground state.", "r²SCAN puts the magnetic metals Cr, Fe and Co too low in energy beside many of their compounds, so one that has been made can seem unstable, most of all where that element is among its competing phases.", "r²SCAN can give a metal moments that are too large, or that the real one lacks, and can choose the wrong order.", "r²SCAN's large moments on Mn made several metals' volumes over 5% too large in our tests."], "caution": "The crystal's structure or ground state is in some doubt; see the notes after the results.", "structure": {"cell": {"a": 2.955, "c": 8.606}, "sites": [["Mn", "2a", 0, 0, 0], ["Co", "2a", 0, 0, 0.3455], ["Zn", "2a", 0, 0, 0.6846]], "relaxed_in": "r²SCAN", "starting_structure": "a calculated one from the Alexandria database"}, "values": {"mean_charges_e": {"Mn": 0.45, "Co": -0.35, "Zn": -0.1}, "mean_basin_volumes_Å3": {"Mn": 11.7, "Co": 12.9, "Zn": 13.0}}, "ground_state": {"method": "r²SCAN", "program": "our DFT code", "energy_above_hull_meV_per_atom": 45, "magnetic_order": "ferromagnetic", "kind_of_order_is_decided_in_this_method": false}, "notes_on_the_results": {"notes": ["The remaining notes are on the crystal's structure and ground state.", "The magnetic order is undecided, since the lowest states are too close to rank with confidence."]}, "run_times": {"this_property": ["Our DFT code, r²SCAN single point with Bader charges (3 atoms, 6,272 k-points, spin-polarised): 92 s on 4 vCPUs (AMD EPYC)."]}}